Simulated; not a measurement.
{"series": "A free film of α (corundum, R-3c) Al2O3 with (0001) faces, 7 layers of cations thick, in a 2×2 cell, at its crystal's own lattice, bare, doped with 1 × (a dopant's neutral group) in the cell", "what_changes": "the dopant", "about": "These values are gathered from the members' own records, and the series may have further members that aren't given here. A pair of members is compared in the methods that have both. The methods disagree on it if two put it in opposite orders, each by more than any stated margin, and it's otherwise too close to tell if one is within that margin. Signs are counted likewise. A percentage is null where the mean size is within the margin. Agreement between methods doesn't show that they're right.", "quantities": [{"quantity": "the segregation energy from the middle to the top layer, in eV for each atom of the first-named dopant", "methods_and_checks": ["Single points, in VASP unless another code is named, on r²SCAN+rVV10 structures that the learned potential PET-MAD searched, at 0 K with static nuclei. One-shot HSE06 is HSE06's energy and levels on r²SCAN+rVV10's orbitals, without self-consistency. Each member is in the lowest form that was found to keep its phase and its dopants' depth, and their sites in those needn't be alike. r²SCAN+rVV10's segregation energies, against 4 estimated from annealed surfaces (Y in ZrO2 and Al2O3, Ca in MgO and Mg in Al2O3): 143% off on average (our mark is 50%), and 3 are too large in size; 4 of 4 have the right sign. This missed our marks. Their trends across dopants, and the solution energies, are unchecked. A search with twice the effort, from another seed, found a lower form, by over 0.05 eV a cell, in 3 of 35 of the dopants' depths that keep their phase. The largest gain was 1.05 eV a cell, or 70% of their mean solution energy."], "members": [{"member": "2 N for O and 1 O vacancy", "note": "Its record lists doubts. With the dopants in the second layer, the O vacancy has ended at or partly at the top face, so the values there include its own segregation.", "r²SCAN+rVV10": -0.592, "r²SCAN": -0.558, "PBEsol": -0.513, "LDA": -0.567, "one-shot HSE06": -0.505}, {"member": "2 Ca for Al and 1 O vacancy", "note": "Its record lists doubts. With the dopants in the second layer, the O vacancy has ended at or partly at the top face, so the values there include its own segregation.", "r²SCAN+rVV10": -1.815, "r²SCAN": -1.934, "PBEsol": -1.543, "LDA": -1.145, "one-shot HSE06": -1.939}, {"member": "2 Mg for Al and 1 O vacancy", "r²SCAN+rVV10": -0.543, "r²SCAN": -0.498, "PBEsol": -0.524, "LDA": -0.544, "one-shot HSE06": -0.454}, {"member": "1 Ga for Al", "r²SCAN+rVV10": -0.525, "r²SCAN": -0.549, "PBEsol": -0.648, "LDA": -0.614, "one-shot HSE06": -0.591}, {"member": "1 In for Al", "r²SCAN+rVV10": -0.668, "r²SCAN": -0.703, "PBEsol": -0.761, "LDA": -0.675, "one-shot HSE06": -0.679}, {"member": "1 La for Al", "note": "Its record lists doubts.", "r²SCAN+rVV10": -4.804, "r²SCAN": -4.903, "PBEsol": -4.524, "LDA": -4.241, "one-shot HSE06": -4.66}, {"member": "1 Sc for Al", "r²SCAN+rVV10": -0.614, "r²SCAN": -0.632, "PBEsol": -0.69, "LDA": -0.565, "one-shot HSE06": -0.493}, {"member": "1 Y for Al", "r²SCAN+rVV10": -2.098, "r²SCAN": -2.133, "PBEsol": -2.032, "LDA": -1.863, "one-shot HSE06": -1.966}], "agreement": {"margin": 0.03, "all methods": {"on_each_member's_sign": {"agree": 8, "disagree": 0}, "on_each_pair's_order": {"agree": 21, "disagree": 2, "too_close_to_tell": 5}}, "r²SCAN against r²SCAN+rVV10": {"on_each_member's_sign": {"agree": 8, "disagree": 0}, "on_each_pair's_order": {"agree": 25, "disagree": 0, "too_close_to_tell": 3}, "mean_difference": -0.0314, "mean_absolute_difference_as_percent_of_the_mean_size": 3.5, "mean_absolute_difference_in_changes_between_members_as_percent_of_their_mean_size": 4.5}, "PBEsol against r²SCAN+rVV10": {"on_each_member's_sign": {"agree": 8, "disagree": 0}, "on_each_pair's_order": {"agree": 24, "disagree": 1, "too_close_to_tell": 3}, "mean_difference": 0.053, "mean_absolute_difference_as_percent_of_the_mean_size": 8.6, "mean_absolute_difference_in_changes_between_members_as_percent_of_their_mean_size": 12.4}, "LDA against r²SCAN+rVV10": {"on_each_member's_sign": {"agree": 8, "disagree": 0}, "on_each_pair's_order": {"agree": 22, "disagree": 2, "too_close_to_tell": 4}, "mean_difference": 0.181, "mean_absolute_difference_as_percent_of_the_mean_size": 14.1, "mean_absolute_difference_in_changes_between_members_as_percent_of_their_mean_size": 21.5}, "one-shot HSE06 against r²SCAN+rVV10": {"on_each_member's_sign": {"agree": 8, "disagree": 0}, "on_each_pair's_order": {"agree": 23, "disagree": 2, "too_close_to_tell": 3}, "mean_difference": 0.0465, "mean_absolute_difference_as_percent_of_the_mean_size": 6.6, "mean_absolute_difference_in_changes_between_members_as_percent_of_their_mean_size": 7.9}}}, {"quantity": "the segregation energy from the middle to the second layer, in eV for each atom of the first-named dopant", "methods_and_checks": ["Single points, in VASP unless another code is named, on r²SCAN+rVV10 structures that the learned potential PET-MAD searched, at 0 K with static nuclei. One-shot HSE06 is HSE06's energy and levels on r²SCAN+rVV10's orbitals, without self-consistency. Each member is in the lowest form that was found to keep its phase and its dopants' depth, and their sites in those needn't be alike. r²SCAN+rVV10's segregation energies, against 4 estimated from annealed surfaces (Y in ZrO2 and Al2O3, Ca in MgO and Mg in Al2O3): 143% off on average (our mark is 50%), and 3 are too large in size; 4 of 4 have the right sign. This missed our marks. Their trends across dopants, and the solution energies, are unchecked. A search with twice the effort, from another seed, found a lower form, by over 0.05 eV a cell, in 3 of 35 of the dopants' depths that keep their phase. The largest gain was 1.05 eV a cell, or 70% of their mean solution energy."], "members": [{"member": "2 N for O and 1 O vacancy", "note": "Its record lists doubts. With the dopants in the second layer, the O vacancy has ended at or partly at the top face, so the values there include its own segregation.", "r²SCAN+rVV10": -1.017, "r²SCAN": -0.98, "PBEsol": -0.97, "LDA": -1.016, "one-shot HSE06": -0.957}, {"member": "2 Ca for Al and 1 O vacancy", "note": "Its record lists doubts. With the dopants in the second layer, the O vacancy has ended at or partly at the top face, so the values there include its own segregation.", "r²SCAN+rVV10": -0.296, "r²SCAN": -0.312, "PBEsol": -0.26, "LDA": -0.13, "one-shot HSE06": -0.252}, {"member": "2 Mg for Al and 1 O vacancy", "r²SCAN+rVV10": -0.104, "r²SCAN": -0.105, "PBEsol": -0.073, "LDA": -0.062, "one-shot HSE06": -0.089}, {"member": "1 Ga for Al", "r²SCAN+rVV10": 0.027, "r²SCAN": 0.019, "PBEsol": 0.052, "LDA": 0.048, "one-shot HSE06": 0.025}, {"member": "1 In for Al", "r²SCAN+rVV10": -0.183, "r²SCAN": -0.201, "PBEsol": -0.126, "LDA": -0.112, "one-shot HSE06": -0.167}, {"member": "1 La for Al", "note": "Its record lists doubts.", "r²SCAN+rVV10": 0.083, "r²SCAN": 0.01, "PBEsol": 0.073, "LDA": 0.197, "one-shot HSE06": 0.065}, {"member": "1 Sc for Al", "r²SCAN+rVV10": -0.12, "r²SCAN": -0.126, "PBEsol": -0.065, "LDA": -0.055, "one-shot HSE06": -0.107}, {"member": "1 Y for Al", "r²SCAN+rVV10": -0.142, "r²SCAN": -0.166, "PBEsol": -0.069, "LDA": -0.055, "one-shot HSE06": -0.131}], "agreement": {"margin": 0.03, "all methods": {"on_each_member's_sign": {"agree": 6, "disagree": 0, "too_close_to_tell": 2}, "on_each_pair's_order": {"agree": 23, "disagree": 0, "too_close_to_tell": 5}}, "r²SCAN against r²SCAN+rVV10": {"on_each_member's_sign": {"agree": 6, "disagree": 0, "too_close_to_tell": 2}, "on_each_pair's_order": {"agree": 25, "disagree": 0, "too_close_to_tell": 3}, "mean_difference": -0.0136, "mean_absolute_difference_as_percent_of_the_mean_size": 9.3, "mean_absolute_difference_in_changes_between_members_as_percent_of_their_mean_size": 9.7}, "PBEsol against r²SCAN+rVV10": {"on_each_member's_sign": {"agree": 7, "disagree": 0, "too_close_to_tell": 1}, "on_each_pair's_order": {"agree": 24, "disagree": 0, "too_close_to_tell": 4}, "mean_difference": 0.0392, "mean_absolute_difference_as_percent_of_the_mean_size": 16.9, "mean_absolute_difference_in_changes_between_members_as_percent_of_their_mean_size": 8.6}, "LDA against r²SCAN+rVV10": {"on_each_member's_sign": {"agree": 7, "disagree": 0, "too_close_to_tell": 1}, "on_each_pair's_order": {"agree": 24, "disagree": 0, "too_close_to_tell": 4}, "mean_difference": 0.0709, "mean_absolute_difference_as_percent_of_the_mean_size": 28.8, "mean_absolute_difference_in_changes_between_members_as_percent_of_their_mean_size": 18.4}, "one-shot HSE06 against r²SCAN+rVV10": {"on_each_member's_sign": {"agree": 7, "disagree": 0, "too_close_to_tell": 1}, "on_each_pair's_order": {"agree": 26, "disagree": 0, "too_close_to_tell": 2}, "mean_difference": 0.0174, "mean_absolute_difference_as_percent_of_the_mean_size": 9.1, "mean_absolute_difference_in_changes_between_members_as_percent_of_their_mean_size": 8.3}}}, {"quantity": "the segregation energy from the second to the top layer, in eV for each atom of the first-named dopant", "methods_and_checks": ["Single points, in VASP unless another code is named, on r²SCAN+rVV10 structures that the learned potential PET-MAD searched, at 0 K with static nuclei. One-shot HSE06 is HSE06's energy and levels on r²SCAN+rVV10's orbitals, without self-consistency. Each member is in the lowest form that was found to keep its phase and its dopants' depth, and their sites in those needn't be alike. r²SCAN+rVV10's segregation energies, against 4 estimated from annealed surfaces (Y in ZrO2 and Al2O3, Ca in MgO and Mg in Al2O3): 143% off on average (our mark is 50%), and 3 are too large in size; 4 of 4 have the right sign. This missed our marks. Their trends across dopants, and the solution energies, are unchecked. A search with twice the effort, from another seed, found a lower form, by over 0.05 eV a cell, in 3 of 35 of the dopants' depths that keep their phase. The largest gain was 1.05 eV a cell, or 70% of their mean solution energy."], "members": [{"member": "2 N for O and 1 O vacancy", "note": "Its record lists doubts. With the dopants in the second layer, the O vacancy has ended at or partly at the top face, so the values there include its own segregation.", "r²SCAN+rVV10": 0.425, "r²SCAN": 0.422, "PBEsol": 0.457, "LDA": 0.449, "one-shot HSE06": 0.452}, {"member": "2 Ca for Al and 1 O vacancy", "note": "Its record lists doubts. With the dopants in the second layer, the O vacancy has ended at or partly at the top face, so the values there include its own segregation.", "r²SCAN+rVV10": -1.519, "r²SCAN": -1.622, "PBEsol": -1.283, "LDA": -1.015, "one-shot HSE06": -1.687}, {"member": "2 Mg for Al and 1 O vacancy", "r²SCAN+rVV10": -0.439, "r²SCAN": -0.393, "PBEsol": -0.451, "LDA": -0.482, "one-shot HSE06": -0.364}, {"member": "1 Ga for Al", "r²SCAN+rVV10": -0.552, "r²SCAN": -0.568, "PBEsol": -0.7, "LDA": -0.662, "one-shot HSE06": -0.616}, {"member": "1 In for Al", "r²SCAN+rVV10": -0.485, "r²SCAN": -0.502, "PBEsol": -0.634, "LDA": -0.563, "one-shot HSE06": -0.512}, {"member": "1 La for Al", "note": "Its record lists doubts.", "r²SCAN+rVV10": -4.887, "r²SCAN": -4.913, "PBEsol": -4.597, "LDA": -4.438, "one-shot HSE06": -4.726}, {"member": "1 Sc for Al", "r²SCAN+rVV10": -0.494, "r²SCAN": -0.505, "PBEsol": -0.625, "LDA": -0.51, "one-shot HSE06": -0.387}, {"member": "1 Y for Al", "r²SCAN+rVV10": -1.956, "r²SCAN": -1.967, "PBEsol": -1.963, "LDA": -1.809, "one-shot HSE06": -1.835}], "agreement": {"margin": 0.03, "all methods": {"on_each_member's_sign": {"agree": 8, "disagree": 0}, "on_each_pair's_order": {"agree": 26, "disagree": 0, "too_close_to_tell": 2}}, "r²SCAN against r²SCAN+rVV10": {"on_each_member's_sign": {"agree": 8, "disagree": 0}, "on_each_pair's_order": {"agree": 27, "disagree": 0, "too_close_to_tell": 1}, "mean_difference": -0.0176, "mean_absolute_difference_as_percent_of_the_mean_size": 2.2, "mean_absolute_difference_in_changes_between_members_as_percent_of_their_mean_size": 2.5}, "PBEsol against r²SCAN+rVV10": {"on_each_member's_sign": {"agree": 8, "disagree": 0}, "on_each_pair's_order": {"agree": 27, "disagree": 0, "too_close_to_tell": 1}, "mean_difference": 0.0139, "mean_absolute_difference_as_percent_of_the_mean_size": 9.3, "mean_absolute_difference_in_changes_between_members_as_percent_of_their_mean_size": 11.4}, "LDA against r²SCAN+rVV10": {"on_each_member's_sign": {"agree": 8, "disagree": 0}, "on_each_pair's_order": {"agree": 26, "disagree": 0, "too_close_to_tell": 2}, "mean_difference": 0.11, "mean_absolute_difference_as_percent_of_the_mean_size": 12.7, "mean_absolute_difference_in_changes_between_members_as_percent_of_their_mean_size": 15.7}, "one-shot HSE06 against r²SCAN+rVV10": {"on_each_member's_sign": {"agree": 8, "disagree": 0}, "on_each_pair's_order": {"agree": 26, "disagree": 0, "too_close_to_tell": 2}, "mean_difference": 0.029, "mean_absolute_difference_as_percent_of_the_mean_size": 7.0, "mean_absolute_difference_in_changes_between_members_as_percent_of_their_mean_size": 7.7}}}, {"quantity": "the change in the top's vacuum level over the bottom's, with the dopants in the top layer, in eV", "methods_and_checks": ["Single points, in VASP unless another code is named, on r²SCAN+rVV10 structures that the learned potential PET-MAD searched, at 0 K with static nuclei. One-shot HSE06 is HSE06's energy and levels on r²SCAN+rVV10's orbitals, without self-consistency. Each member is in the lowest form that was found to keep its phase and its dopants' depth, and their sites in those needn't be alike. It hasn't been checked against measurements. A search with twice the effort, from another seed, found a lower form, by over 0.05 eV a cell, in 3 of 35 of the dopants' depths that keep their phase. The largest gain was 1.05 eV a cell, or 70% of their mean solution energy. A doped film often has several nearly tied forms, and which is lowest can change the vacuum's step by 1 eV, or as much as its whole size."], "members": [{"member": "2 N for O and 1 O vacancy", "note": "Its record lists doubts. With the dopants in the second layer, the O vacancy has ended at or partly at the top face, so the values there include its own segregation.", "r²SCAN+rVV10": 0.6, "r²SCAN": 0.6, "PBEsol": 0.58, "LDA": 0.57}, {"member": "2 Ca for Al and 1 O vacancy", "note": "Its record lists doubts. With the dopants in the second layer, the O vacancy has ended at or partly at the top face, so the values there include its own segregation.", "r²SCAN+rVV10": 1.21, "r²SCAN": 1.22, "PBEsol": 1.14, "LDA": 1.14}, {"member": "2 Mg for Al and 1 O vacancy", "r²SCAN+rVV10": -1.18, "r²SCAN": -1.19, "PBEsol": -1.15, "LDA": -1.14}, {"member": "1 Ga for Al", "r²SCAN+rVV10": -0.02, "r²SCAN": -0.02, "PBEsol": -0.02, "LDA": -0.01}, {"member": "1 In for Al", "r²SCAN+rVV10": -0.5, "r²SCAN": -0.51, "PBEsol": -0.45, "LDA": -0.44}, {"member": "1 La for Al", "note": "Its record lists doubts.", "r²SCAN+rVV10": -1.43, "r²SCAN": -1.43, "PBEsol": -1.35, "LDA": -1.35}, {"member": "1 Sc for Al", "r²SCAN+rVV10": -0.92, "r²SCAN": -0.93, "PBEsol": -0.88, "LDA": -0.87}, {"member": "1 Y for Al", "r²SCAN+rVV10": -1.36, "r²SCAN": -1.36, "PBEsol": -1.28, "LDA": -1.28}], "agreement": {"margin": 0.05, "all methods": {"on_each_member's_sign": {"agree": 7, "disagree": 0, "too_close_to_tell": 1}, "on_each_pair's_order": {"agree": 28, "disagree": 0}}, "r²SCAN against r²SCAN+rVV10": {"on_each_member's_sign": {"agree": 7, "disagree": 0, "too_close_to_tell": 1}, "on_each_pair's_order": {"agree": 28, "disagree": 0}, "mean_difference": -0.0025, "mean_absolute_difference_as_percent_of_the_mean_size": 0.6, "mean_absolute_difference_in_changes_between_members_as_percent_of_their_mean_size": 0.7}, "PBEsol against r²SCAN+rVV10": {"on_each_member's_sign": {"agree": 7, "disagree": 0, "too_close_to_tell": 1}, "on_each_pair's_order": {"agree": 28, "disagree": 0}, "mean_difference": 0.0237, "mean_absolute_difference_as_percent_of_the_mean_size": 5.1, "mean_absolute_difference_in_changes_between_members_as_percent_of_their_mean_size": 5.3}, "LDA against r²SCAN+rVV10": {"on_each_member's_sign": {"agree": 7, "disagree": 0, "too_close_to_tell": 1}, "on_each_pair's_order": {"agree": 28, "disagree": 0}, "mean_difference": 0.0275, "mean_absolute_difference_as_percent_of_the_mean_size": 5.8, "mean_absolute_difference_in_changes_between_members_as_percent_of_their_mean_size": 5.5}}}, {"quantity": "the solution energy in the middle, against the dopants' and the host's own compounds, in eV for each atom of the first-named dopant", "methods_and_checks": ["Single points, in VASP unless another code is named, on r²SCAN+rVV10 structures that the learned potential PET-MAD searched, at 0 K with static nuclei. One-shot HSE06 is HSE06's energy and levels on r²SCAN+rVV10's orbitals, without self-consistency. Each member is in the lowest form that was found to keep its phase and its dopants' depth, and their sites in those needn't be alike. r²SCAN+rVV10's segregation energies, against 4 estimated from annealed surfaces (Y in ZrO2 and Al2O3, Ca in MgO and Mg in Al2O3): 143% off on average (our mark is 50%), and 3 are too large in size; 4 of 4 have the right sign. This missed our marks. Their trends across dopants, and the solution energies, are unchecked. A search with twice the effort, from another seed, found a lower form, by over 0.05 eV a cell, in 3 of 35 of the dopants' depths that keep their phase. The largest gain was 1.05 eV a cell, or 70% of their mean solution energy."], "members": [{"member": "2 Ca for Al and 1 O vacancy", "note": "Its record lists doubts. With the dopants in the second layer, the O vacancy has ended at or partly at the top face, so the values there include its own segregation.", "r²SCAN+rVV10": 2.303, "r²SCAN": 2.258, "PBEsol": 2.126, "LDA": 2.123, "one-shot HSE06": 2.136}, {"member": "2 Mg for Al and 1 O vacancy", "r²SCAN+rVV10": 1.643, "r²SCAN": 1.592, "PBEsol": 1.547, "LDA": 1.549, "one-shot HSE06": 1.541}, {"member": "1 Ga for Al", "r²SCAN+rVV10": 0.142, "r²SCAN": 0.184, "PBEsol": 0.178, "LDA": 0.081, "one-shot HSE06": 0.209}, {"member": "1 In for Al", "r²SCAN+rVV10": 1.425, "r²SCAN": 1.493, "PBEsol": 1.438, "LDA": 1.22, "one-shot HSE06": 1.444}, {"member": "1 La for Al", "note": "Its record lists doubts.", "r²SCAN+rVV10": 4.583, "r²SCAN": 4.7, "PBEsol": 4.281, "LDA": 3.938, "one-shot HSE06": 4.519}, {"member": "1 Sc for Al", "r²SCAN+rVV10": 1.052, "r²SCAN": 1.096, "PBEsol": 1.029, "LDA": 0.872, "one-shot HSE06": 1.059}, {"member": "1 Y for Al", "r²SCAN+rVV10": 2.652, "r²SCAN": 2.74, "PBEsol": 2.514, "LDA": 2.264, "one-shot HSE06": 2.642}], "agreement": {"margin": 0.03, "all methods": {"on_each_member's_sign": {"agree": 7, "disagree": 0}, "on_each_pair's_order": {"agree": 21, "disagree": 0}}, "r²SCAN against r²SCAN+rVV10": {"on_each_member's_sign": {"agree": 7, "disagree": 0}, "on_each_pair's_order": {"agree": 21, "disagree": 0}, "mean_difference": 0.0376, "mean_absolute_difference_as_percent_of_the_mean_size": 3.3, "mean_absolute_difference_in_changes_between_members_as_percent_of_their_mean_size": 4.6}, "PBEsol against r²SCAN+rVV10": {"on_each_member's_sign": {"agree": 7, "disagree": 0}, "on_each_pair's_order": {"agree": 21, "disagree": 0}, "mean_difference": -0.0981, "mean_absolute_difference_as_percent_of_the_mean_size": 5.7, "mean_absolute_difference_in_changes_between_members_as_percent_of_their_mean_size": 8.7}, "LDA against r²SCAN+rVV10": {"on_each_member's_sign": {"agree": 7, "disagree": 0}, "on_each_pair's_order": {"agree": 21, "disagree": 0}, "mean_difference": -0.25, "mean_absolute_difference_as_percent_of_the_mean_size": 12.7, "mean_absolute_difference_in_changes_between_members_as_percent_of_their_mean_size": 13.6}, "one-shot HSE06 against r²SCAN+rVV10": {"on_each_member's_sign": {"agree": 7, "disagree": 0}, "on_each_pair's_order": {"agree": 21, "disagree": 0}, "mean_difference": -0.0357, "mean_absolute_difference_as_percent_of_the_mean_size": 3.2, "mean_absolute_difference_in_changes_between_members_as_percent_of_their_mean_size": 5.8}}}, {"quantity": "the solution energy in the top layer, against the dopants' and the host's own compounds, in eV for each atom of the first-named dopant", "methods_and_checks": ["Single points, in VASP unless another code is named, on r²SCAN+rVV10 structures that the learned potential PET-MAD searched, at 0 K with static nuclei. One-shot HSE06 is HSE06's energy and levels on r²SCAN+rVV10's orbitals, without self-consistency. Each member is in the lowest form that was found to keep its phase and its dopants' depth, and their sites in those needn't be alike. r²SCAN+rVV10's segregation energies, against 4 estimated from annealed surfaces (Y in ZrO2 and Al2O3, Ca in MgO and Mg in Al2O3): 143% off on average (our mark is 50%), and 3 are too large in size; 4 of 4 have the right sign. This missed our marks. Their trends across dopants, and the solution energies, are unchecked. A search with twice the effort, from another seed, found a lower form, by over 0.05 eV a cell, in 3 of 35 of the dopants' depths that keep their phase. The largest gain was 1.05 eV a cell, or 70% of their mean solution energy."], "members": [{"member": "2 Ca for Al and 1 O vacancy", "note": "Its record lists doubts. With the dopants in the second layer, the O vacancy has ended at or partly at the top face, so the values there include its own segregation.", "r²SCAN+rVV10": 0.487, "r²SCAN": 0.324, "PBEsol": 0.583, "LDA": 0.978, "one-shot HSE06": 0.197}, {"member": "2 Mg for Al and 1 O vacancy", "r²SCAN+rVV10": 1.099, "r²SCAN": 1.094, "PBEsol": 1.023, "LDA": 1.005, "one-shot HSE06": 1.087}, {"member": "1 Ga for Al", "r²SCAN+rVV10": -0.383, "r²SCAN": -0.364, "PBEsol": -0.47, "LDA": -0.533, "one-shot HSE06": -0.382}, {"member": "1 In for Al", "r²SCAN+rVV10": 0.757, "r²SCAN": 0.79, "PBEsol": 0.677, "LDA": 0.545, "one-shot HSE06": 0.765}, {"member": "1 La for Al", "note": "Its record lists doubts.", "r²SCAN+rVV10": -0.221, "r²SCAN": -0.203, "PBEsol": -0.243, "LDA": -0.303, "one-shot HSE06": -0.141}, {"member": "1 Sc for Al", "r²SCAN+rVV10": 0.438, "r²SCAN": 0.465, "PBEsol": 0.339, "LDA": 0.307, "one-shot HSE06": 0.566}, {"member": "1 Y for Al", "r²SCAN+rVV10": 0.554, "r²SCAN": 0.607, "PBEsol": 0.482, "LDA": 0.4, "one-shot HSE06": 0.676}], "agreement": {"margin": 0.03, "all methods": {"on_each_member's_sign": {"agree": 7, "disagree": 0}, "on_each_pair's_order": {"agree": 17, "disagree": 3, "too_close_to_tell": 1}}, "r²SCAN against r²SCAN+rVV10": {"on_each_member's_sign": {"agree": 7, "disagree": 0}, "on_each_pair's_order": {"agree": 20, "disagree": 1}, "mean_difference": -0.00257, "mean_absolute_difference_as_percent_of_the_mean_size": 8.1, "mean_absolute_difference_in_changes_between_members_as_percent_of_their_mean_size": 11.2}, "PBEsol against r²SCAN+rVV10": {"on_each_member's_sign": {"agree": 7, "disagree": 0}, "on_each_pair's_order": {"agree": 20, "disagree": 1}, "mean_difference": -0.0486, "mean_absolute_difference_as_percent_of_the_mean_size": 13.5, "mean_absolute_difference_in_changes_between_members_as_percent_of_their_mean_size": 11.1}, "LDA against r²SCAN+rVV10": {"on_each_member's_sign": {"agree": 7, "disagree": 0}, "on_each_pair's_order": {"agree": 18, "disagree": 2, "too_close_to_tell": 1}, "mean_difference": -0.0474, "mean_absolute_difference_as_percent_of_the_mean_size": 33.4, "mean_absolute_difference_in_changes_between_members_as_percent_of_their_mean_size": 35.4}, "one-shot HSE06 against r²SCAN+rVV10": {"on_each_member's_sign": {"agree": 7, "disagree": 0}, "on_each_pair's_order": {"agree": 20, "disagree": 1}, "mean_difference": 0.00529, "mean_absolute_difference_as_percent_of_the_mean_size": 16.3, "mean_absolute_difference_in_changes_between_members_as_percent_of_their_mean_size": 24.6}}}]}